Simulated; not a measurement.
{"formula": "Ba2ScSbO6", "space_group": "Fm-3m", "property": "point defect", "of": {"defect": "O vacancy"}, "method": {"name": "r²SCAN supercell at one k-point, searched from several starting structures in PBEsol, corrected for its size, and set against HSE06's band edges", "program": "VASP 6.6.1, with our DFT code for the band edges and the permittivity, and pydefect 0.10.1 for the correction", "known_error": "Seven anion vacancies' levels were 0.6 eV from measured ones on average; formation energies were 0.5 eV off for Schottky and Frenkel pairs, nearly all in halides, and a like calculation of neutral oxygen vacancies was 0.8 eV off."}, "notes": ["Charges from +2 to 0 were calculated, in a supercell of 60 atoms whose images lie 10.1 Å apart. There, at one mean-value k-point, away from Γ, VASP relaxed seven defect structures with PBEsol, and then, with r²SCAN, the best at each charge that the defect held. A relaxation stops, often at its first step in the second functional, once it is predicted to gain under 4 meV more in the first or 8 meV in the second, and that gain is counted. One that runs out of steps may have up to 50 meV left. The size correction (after Kumagai and Oba) uses a static permittivity of 20.", "The remaining notes are on the crystal's structure and ground state.", "The gap in r²SCAN is typically 20 to 30% too narrow, by our tests."], "caution": "Some of these results are doubtful; see the notes after them.", "values": {"host_band_gap_eV": 5.34, "stable_charges": [2, 1, 0], "further_charges_may_be_stable": true, "transition_levels": [{"charges": "+2/+1", "above_valence_band_eV": 2.33, "below_conduction_band_eV": 3.01}, {"charges": "+1/0", "above_valence_band_eV": 2.45, "below_conduction_band_eV": 2.9}], "formation_energy_with_fermi_level_at_valence_band_top_eV": {"+2": -3.49, "+1": -1.16, "0": 1.29}, "formation_energy_with_fermi_level_in_mid_gap_eV": 1.29, "growth_for_these_energies": {"favours_the_defect": "most", "chemical_potentials_from_elements_at_0_K_eV": {"O": -3.29}, "in_equilibrium_with": ["solid Ba₃Sb₄O from the Materials Project", "solid Ba₃Sc₄O₉ (structure by analogy)", "solid Ba₃Sc₂O₆ from OQMD"]}, "opposite_growth": {"chemical_potentials_from_elements_at_0_K_eV": {"O": -1.1}, "in_equilibrium_with": ["O₂ gas at 1000 K and 1 bar"], "adds_to_formation_energy_eV": 2.19}, "unpaired_electrons": {"+2": 0, "+1": 1, "0": 0}, "capture_of_a_carrier": {"charge_before": 1, "captures": "electron", "zero_phonon_line_eV": 2.9, "relaxation_energy_eV": 1.15, "mean_phonon_energy_meV": 61, "huang_rhys_factor": 18.8, "classical_barrier_to_nonradiative_capture_eV": 0.66, "emission_peak_if_radiative_eV": 1.75, "emission_width_at_300_K_eV": 0.69}}, "structure": {"cell": {"a": 8.221}, "sites": [["Ba", "8c", 0.25, 0.25, 0.25], ["Sc", "4a", 0, 0, 0], ["Sb", "4b", 0.5, 0.5, 0.5], ["O", "24e", 0.257, 0, 0]], "relaxed_in": "r²SCAN", "starting_structure": "a calculated one from the Materials Cloud three-dimensional crystals database, as copied in the data set Massive Atomic Diversity"}, "ground_state": {"method": "r²SCAN", "program": "our DFT code", "energy_above_hull_meV_per_atom": 0, "magnetic_order": "none"}, "notes_on_the_results": {"notes": ["Aligned by the mean electrostatic potential, HSE06's valence-band top lies 0.79 eV below r²SCAN's, and its conduction-band bottom 0.46 eV above r²SCAN's, whose gap is 4.09 eV with the supercell's settings. These values leave out spin–orbit coupling, which hardly changes the ground state's gap. Unless it is said below, a deep level stays put while those edges move, so its depth changes by that edge's shift.", "At a charge of +2, its nearest Sb (at first 2.00 Å away) moves about 0.15 Å outwards, and its nearest Sc (at first 2.11 Å away) moves about 0.2 Å outwards. At a charge of +1, with one unpaired electron and 82% of the atoms' spin on one Sb and four O, its nearest Sb (at first 2.00 Å away) moves by under 0.05 Å on average, and its nearest Sc (at first 2.11 Å away) moves about 0.15 Å outwards. At a charge of 0, its nearest Sb (at first 2.00 Å away) moves about 0.15 Å inwards, and its nearest Sc (at first 2.11 Å away) moves about 0.15 Å outwards.", "At a charge of +1 the defect can capture an electron from the conduction-band bottom, which frees 2.90 eV. The atoms then move, by 2.3 amu^½ Å in mass-weighted distance, and give 1.15 eV to phonons, so the emission peaks at 1.75 eV. Of that relaxation, 0.38 eV is the correction for the cell's size, mostly for the ions' polarisation beyond it. The motion and its forces are only those within the cell. By the forces that set off that motion, the phonons' mean energy is 61 meV, and so the Huang–Rhys factor is 19. That makes the band 0.63 eV wide at half its height in the cold, and 0.69 eV at 300 K. The two states' parabolas cross 0.66 eV up, which is the classical barrier to capture without light. Any error in HSE06's gap passes into these energies. Stiff modes rule the phonons' mean energy, so the Huang–Rhys factor is a lower bound. The electron is taken from its band's edge, though by this method it first traps itself in this crystal, by 0.63 eV, which would lower the zero-phonon line by as much. In our tests in GaN, this method's emission peaks were 0.15 to 0.9 eV too low.", "No run was made at a negative charge, since the search stops where PBEsol shows no level of the defect's own for more electrons, so such a state isn't ruled out.", "O₂ is taken as no richer than at 1000 K and 1 bar, and all else is at 0 K. With the Fermi level less than 1.75 eV above the valence-band top its energy is below zero, so it would form until it had pushed the Fermi level back.", "The charge +1 is stable by only 0.06 eV, which is within this method's error, so it may not be stable at all. HSE06 often makes so wide a gap too narrow, by a few tenths of an eV or, in the widest, by over 2 eV, so levels may lie further from one edge or both than is given, and one just inside the true gap may be missed. The edges' error also passes into the formation energies of charged states, and of those with a shallow or localised carrier."]}, "run_times": {"this_property": ["Our DFT code, HSE06 single point (10 atoms, 4×4×4 k-mesh): 12 s on 16 vCPUs (Intel Xeon).", "Our DFT code, r²SCAN single point with band energies (10 atoms, 5×5×5 k-mesh, bands at 4 k-points): 8 s on 4 vCPUs (Intel Xeon).", "Our DFT code, r²SCAN DFPT Γ-point phonons, permittivity and Born charges with their ground state (10 atoms, 4×4×4 k-mesh, further k-points of its own for the field's response): 37 s on 4 vCPUs (AMD EPYC).", "pydefect, finite-size charge corrections, 7 runs: 2 to 3 s each on 4 vCPUs, summing to 17 s.", "Its runs, timed or not, include those on the perfect crystal, and any on an element, but not those behind its hull of competing phases."]}}